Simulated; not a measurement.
{"formula": "LaAc2ThBi4", "space_group": "P2/m", "property": "electric field gradients and quadrupole couplings", "method": {"name": "r²SCAN+rVV10", "program": "dft", "known_error": "In our tests on 74 crystals, 83 quadrupole couplings of various elements lay typically 10% from the measured ones, and within 25% four times in five, though small ones can be far off."}, "notes": ["The gradients are for atoms at rest. Vzz is the tensor's principal value of largest size. A coupling is the size of eQVzz/h, for the isotope's tabulated quadrupole moment Q (Stone, IAEA, INDC(NDS)-0833, 2021, and for Bi arXiv:2503.19488). A site's number counts its element's sites in the structure's order. The gradients are calculated with harder PAW data than usual, which can change the gradients at elements other than Bi by about a tenth.", "Spin–orbit coupling is left out, which can move the gradients at and beside Th and Bi. In our tests it moved some heavy elements' by next to nothing, and Bi's in Bi₂Se₃ by over half."], "caution": "Some of these results are doubtful; see the notes after them.", "structure": {"cell": {"a": 8.185, "b": 4.725, "c": 8.209, "beta": 109.34}, "sites": [["La", "1a", 0, 0, 0], ["Ac", "1f", 0, 0.5, 0.5], ["Ac", "1g", 0.5, 0, 0.5], ["Th", "1e", 0.5, 0.5, 0], ["Bi", "2m", 0.2582, 0, 0.7649], ["Bi", "2n", 0.2496, 0.5, 0.2371]], "relaxed_in": "r²SCAN+rVV10", "starting_structure": "a calculated one from the Alexandria database"}, "values": {"sites": {"La": {"Vzz_1e21_V_per_m2": 0.5, "asymmetry": 0.07, "isotope": "139La", "quadrupole_coupling_size_MHz": 2.49, "highest_NQR_line_MHz": 0.533}, "Ac1": {"Vzz_1e21_V_per_m2": -1.18, "asymmetry": 0.96}, "Ac2": {"Vzz_1e21_V_per_m2": 1.27, "asymmetry": 0.66}, "Th": {"Vzz_1e21_V_per_m2": -1.9, "asymmetry": 0.2, "isotope": "229Th", "quadrupole_coupling_size_MHz": 143, "highest_NQR_line_MHz": 42.5}, "Bi1": {"Vzz_1e21_V_per_m2": -1.16, "asymmetry": 0.04, "Vzz_axis": "along its bonds to Ac and La", "isotope": "209Bi", "quadrupole_coupling_size_MHz": 11.8, "highest_NQR_line_MHz": 1.96}, "Bi2": {"Vzz_1e21_V_per_m2": 0.6, "asymmetry": 0.9, "Vzz_axis": "along c", "isotope": "209Bi", "quadrupole_coupling_size_MHz": 6.14, "highest_NQR_line_MHz": 0.953}}}, "ground_state": {"method": "r²SCAN+rVV10", "program": "dft", "energy_above_hull_meV_per_atom": 0, "magnetic_order": "none"}, "notes_on_the_results": {"notes": ["At Bi2, a coarser mesh of k-points changes the gradient by 6%.", "By Löwdin's projections, Bi1's p orbital along the axis of Vzz holds 1.26 electrons, and the two across it 1.25 each on average; Bi2's p orbital along the axis of Vzz holds 1.26 electrons, and the two across it 1.26 each on average. These counts move charge from anions to cations, so they compare only between sites with like neighbours, and to about 0.03 electron. In our tests an imbalance of under 0.2 electron followed the gradient poorly.", "At La, Ac1, Ac2 and Th, a coarser mesh of k-points may change the gradient by up to a quarter, or by 0.04 × 10²¹ V/m² where it is small.", "Where the asymmetry is near 1, Vzz's sign and axis say little."]}, "run_times": {"this_property": ["r²SCAN+rVV10 single point with electric field gradients, 2 runs (8 atoms, 800 eV cutoff): 98 s (616 k-points) and 2.7 min (1,296 k-points) on 16 vCPUs (Intel Xeon).", "r²SCAN+rVV10 single point (8 atoms, 288 k-points): 35 s on 16 vCPUs (Intel Xeon).", "Together these used 78 vCPU-minutes."]}}